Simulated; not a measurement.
{"formula": "KCdSb", "space_group": "P4/nmm", "property": "point defect", "of": {"defect": "Cd vacancy"}, "method": {"name": "r²SCAN+rVV10 supercell at one k-point, searched from several starting structures in PBEsol, corrected for its size, and set against HSE06's band edges", "program": "VASP 6.6.1, with our DFT code for the band edges and the permittivity, and pydefect 0.10.1 for the correction", "known_error": "This sort of defect wasn't checked systematically, but donors' levels deeper than 0.1 eV were 0.4 eV from measured ones on average, and anion vacancies' 0.6 eV; formation energies were 0.5 eV off for Schottky and Frenkel pairs, nearly all in halides, and a like calculation of neutral oxygen vacancies was 0.8 eV off; those tests had no host whose gap r²SCAN closes."}, "notes": ["At a charge of 0 or above, the vacancy's holes can bond the anions around it in many ways. So further starting structures brought those anions together, or moved one towards the empty site. The most promising new structures, if any, were also relaxed in r²SCAN+rVV10, and count where it finds them clearly lower. A still lower one isn't ruled out.", "The remaining notes are on the crystal's structure and ground state.", "A real form can lie above another if it is made at high pressure or temperature. DFT can also misrank two forms, as r²SCAN puts rutile above anatase, and hcp Co above bcc."], "caution": "Some of these results are doubtful; see the notes after them.", "structure": {"origin_choice": 2, "cell": {"a": 4.786, "c": 8.218}, "sites": [["K", "2c", 0.25, 0.25, 0.3431], ["Cd", "2a", 0.75, 0.25, 0], ["Sb", "2c", 0.25, 0.25, 0.7877]], "relaxed_in": "r²SCAN+rVV10", "starting_structure": "a calculated one from the Materials Project"}, "values": {"host_band_gap_eV": 0.37, "stable_charges": [0, -1, -2], "transition_levels": [{"charges": "0/-1", "above_valence_band_eV": 0.03, "below_conduction_band_eV": 0.34, "kind": "shallow acceptor"}, {"charges": "-1/-2", "above_valence_band_eV": 0.12, "below_conduction_band_eV": 0.25, "kind": "shallow acceptor"}], "formation_energy_with_fermi_level_at_valence_band_top_eV": {"0": 1.32, "-1": 1.35, "-2": 1.47}, "formation_energy_with_fermi_level_in_mid_gap_eV": 1.09, "growth_for_these_energies": {"favours_the_defect": "most", "chemical_potentials_from_elements_at_0_K_eV": {"Cd": -0.41}, "in_equilibrium_with": ["solid KSb from the Materials Project"]}, "opposite_growth": {"chemical_potentials_from_elements_at_0_K_eV": {"Cd": 0.0}, "in_equilibrium_with": ["elemental Cd"], "adds_to_formation_energy_eV": 0.41}}, "ground_state": {"method": "r²SCAN+rVV10", "program": "our DFT code", "energy_above_hull_meV_per_atom": 6, "magnetic_order": "none"}, "notes_on_the_results": {"notes": ["Charges from +4 to −2 were calculated, in a supercell of 48 atoms whose images lie 12.6 Å apart. There, at one mean-value k-point, away from Γ, VASP relaxed 26 defect structures with PBEsol, and then, with r²SCAN+rVV10, the best at each charge that the defect held. A relaxation stops, often at its first step in the second functional, once it is predicted to gain under 4 meV more in the first or 8 meV in the second, and that gain is counted. One that runs out of steps may have up to 50 meV left. The size correction (after Kumagai and Oba) uses a static permittivity of 9.7 to 19.0 by axis, from our DFT code's perturbation theory with r²SCAN. That functional gives this crystal a direct gap of only 0.08 eV, so the permittivity is a rough one, from a coarse k-mesh that avoids the points of high symmetry.", "Aligned by the mean electrostatic potential, HSE06's valence-band top lies 0.12 eV below r²SCAN+rVV10's, and its conduction-band bottom 0.22 eV above r²SCAN+rVV10's, whose gap is 0.04 eV with the supercell's settings. Since its bands meet or nearly do, r²SCAN+rVV10's edges needn't be the same states as HSE06's, so whatever rests on them is rough. Spin–orbit coupling is left out, and may narrow that gap by up to a few tenths of an eV. Unless it is said below, a deep level stays put while those edges move, so its depth changes by that edge's shift.", "The level (0/−1) is shallow: no deeper state of its hole was found by a search that began in PBEsol, and a hydrogen-like model with a calculated band mass of 0.51 free-electron masses binds it by roughly 0.03 eV. The level (−1/−2) is shallow: no deeper state of its hole was found by a search that began in PBEsol, and a hydrogen-like model with a calculated band mass of 0.51 free-electron masses binds it by roughly 0.12 eV.", "At a charge of −2, its 4 nearest Sb (at first 2.96 Å away) move about 0.1 Å outwards, and its 4 nearest Cd (at first 3.38 Å away) move about 0.15 Å inwards.", "At a charge of 0 it or the atoms near it can rearrange, but the best such structure that was found misses being stable by 0.61 eV where it comes nearest: its 4 nearest Sb (at first 2.96 Å away) move by up to 0.2 Å outwards and 0.8 Å inwards, and its 4 nearest Cd (at first 3.38 Å away) move by up to 0.6 Å outwards and 0.2 Å inwards, and two Sb have formed a bond of 3.11 Å.", "With the Fermi level at the valence-band top, the formation energy is 3.63 eV at a charge of +4, 2.99 eV at +3 and 2.46 eV at +2. By these runs those charges are never stable, and in a larger cell the defect may not keep them.", "The remaining notes are on the crystal's structure and ground state.", "The crystal lies 6 meV per atom above another structure of this formula, one built by analogy with a form of NaCdSb, in space group Pnma.", "In r²SCAN+rVV10, a gap as narrow as this crystal's is often half the real one, or less."]}, "run_times": {"this_property": ["Our DFT code, r²SCAN single point, 2 runs (6 atoms): 9 s (75 k-points) and 17 s (486 k-points) on 4 vCPUs.", "Our DFT code, r²SCAN single point with band energies, 4 runs (6 atoms, 256 k-points): from 11 s (bands at 4 k-points) to 20 s (bands at 126 k-points) on 4 vCPUs (AMD EPYC), summing to 58 s.", "Our DFT code, HSE06 single point with band energies, 6 runs (6 atoms, 72 k-points): from 50 s (bands at 3 k-points) to 77 s (bands at 6 k-points) on 16 vCPUs (AMD EPYC), summing to 6.1 min.", "Our DFT code, r²SCAN single point with band energies (6 atoms, 108 k-points, bands at 4 k-points): 6 s on 4 vCPUs (AMD EPYC).", "Our DFT code, r²SCAN DFPT permittivity and Born charges with their ground state (6 atoms, 75 k-points): 4.0 min on 4 vCPUs (AMD EPYC).", "Our DFT code, r²SCAN DFPT Γ-point phonons with their ground state (6 atoms, 75 k-points): 8.1 min on 4 vCPUs (AMD EPYC).", "pydefect, finite-size charge corrections, 25 runs: 2 to 3 s each on 4 vCPUs (AMD EPYC), summing to 54 s.", "Its runs, timed or not, include those on the perfect crystal, and any on an element, but not those behind its hull of competing phases."]}}